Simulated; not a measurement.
{"formula": "Li2PuSbS4", "space_group": "P2/m", "property": "electric field gradients and quadrupole couplings", "method": {"name": "r²SCAN", "program": "dft", "known_error": "In our tests on 74 crystals, none a known magnet or with a U, 83 quadrupole couplings lay typically 10% from the measured ones, but small ones can be far off, and in four salts with nearly degenerate d orbitals Fe's Mössbauer splittings were mostly 1.6 to 3 times too large."}, "notes": ["The gradients are for atoms at rest. Vzz is the tensor's principal value of largest size. A coupling is the size of eQVzz/h, for the isotope's tabulated quadrupole moment Q (Stone, IAEA, INDC(NDS)-0833, 2021). A site's number counts its element's sites in the structure's order.", "Spin–orbit coupling is left out, which can move the gradients at and beside Pu and Sb. In our tests it moved some heavy elements' by next to nothing, and Bi's in Bi₂Se₃ by over half.", "The gradients are those of the magnetic state, whose order, uneven filling of the orbitals or slight distortion can give a site a gradient or an asymmetry that the structure's symmetry forbids. Where it makes a site's atoms differ, the largest is given. An NQR line leaves out the hyperfine field of that order, which would split it.", "The remaining notes are on the crystal's structure and ground state.", "A partly filled 5f shell has several states in r²SCAN, and a calculation can end in one that is up to 0.1 eV per atom above the lowest, with another gap and another ranking of the magnetic orders.", "r²SCAN puts the filled 5f levels of plutonium too high and the empty ones too low, so the real gap may be much wider than r²SCAN's.", "r²SCAN can choose the wrong magnetic order, or give one to a crystal that really has none."], "caution": "The crystal's structure or ground state is in some doubt; see the notes after the results.", "values": {"sites": {"Li1": {"Vzz_1e21_V_per_m2": 0.024, "asymmetry": 0.2, "isotope": "7Li", "quadrupole_coupling_size_MHz": 0.023, "highest_NQR_line_MHz": 0.012}, "Li2": {"Vzz_1e21_V_per_m2": 0.028, "asymmetry": 0.35, "isotope": "7Li", "quadrupole_coupling_size_MHz": 0.027, "highest_NQR_line_MHz": 0.014}, "Pu": {"Vzz_1e21_V_per_m2": null}, "Sb": {"Vzz_1e21_V_per_m2": 2.1, "asymmetry": 0.54, "isotope": "121Sb", "quadrupole_coupling_size_MHz": 27.6, "highest_NQR_line_MHz": 7.89}, "S1": {"Vzz_1e21_V_per_m2": 7.18, "asymmetry": 0.18, "isotope": "33S", "quadrupole_coupling_size_MHz": 12.0, "highest_NQR_line_MHz": 6.06}, "S2": {"Vzz_1e21_V_per_m2": -6.66, "asymmetry": 0.1, "isotope": "33S", "quadrupole_coupling_size_MHz": 11.2, "highest_NQR_line_MHz": 5.6}}}, "structure": {"cell": {"a": 6.599, "b": 3.963, "c": 6.878, "beta": 110.62}, "sites": [["Li", "1a", 0, 0, 0], ["Li", "1f", 0, 0.5, 0.5], ["Pu", "1e", 0.5, 0.5, 0], ["Sb", "1g", 0.5, 0, 0.5], ["S", "2m", 0.2462, 0, 0.7438], ["S", "2n", 0.2464, 0.5, 0.25]], "relaxed_in": "r²SCAN", "starting_structure": "a calculated one from the Alexandria database"}, "ground_state": {"method": "r²SCAN", "program": "dft", "energy_above_hull_meV_per_atom": 40, "magnetic_order": "antiferromagnetic"}, "notes_on_the_results": {"notes": ["In 10²¹ V/m², Vzz comes out as +9.86 (asymmetry 0.44) at Pu. That isn't given as a value, since the f shell may be partly filled, and this calculation can't be relied on for which of its orbitals are filled.", "By Löwdin's projections, Sb's p orbital along the axis of Vzz holds 0.71 electrons, and the two across it 0.74 each on average. These counts move charge from anions to cations, so they compare only between sites with like neighbours, and to about 0.03 electron. In our tests an imbalance of under 0.2 electron followed the gradient poorly.", "The remaining notes are on the crystal's structure and ground state.", "The ground state's moments on plutonium are the spins alone, without the orbital moments that spin–orbit coupling brings. The real moments on plutonium, and their order, may be quite different, or they may vanish."]}, "run_times": {"this_property": ["r²SCAN single point with electric field gradients (32 atoms, 96 k-points, spin-polarised): 4.7 min on 16 vCPUs (Intel Xeon).", "r²SCAN single point (32 atoms, 96 k-points, spin-polarised): 5.3 min on 16 vCPUs (Intel Xeon).", "Together these used 2.6 vCPU-hours."]}}